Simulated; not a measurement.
{"formula": "BeGeAs2", "space_group": "I-42d", "property": "point defect", "of": {"defect": "Ge vacancy"}, "method": {"name": "HSE06 supercell at one k-point, with the atoms held where r²SCAN left them after a search in PBEsol, and corrected for its size", "program": "VASP 6.6.1, with our DFT code for the band gap and the permittivities, our DFT code for the step to the valence-band top, and pydefect 0.10.1 for the correction", "known_error": "This sort of defect wasn't checked systematically, but donors' levels deeper than 0.1 eV were 0.3 eV from measured ones on average, and anion vacancies' 0.5 eV. Any check of this hybrid's levels against measurement, here or in the notes, used r²SCAN's step from the supercell's highest filled level to the valence-band top. None was repeated with the hybrid's own step, which is used here. That step is calculated in our DFT code, and is taken to be the same in VASP."}, "notes": ["Charges from +2 to −4 were calculated, in a supercell of 48 atoms whose images lie 10.1 Å apart. There, at one mean-value k-point, away from Γ, VASP relaxed 43 defect structures with PBEsol, and then, with r²SCAN, the best at each charge that the defect held. A relaxation stops, often at its first step in the second functional, once it is predicted to gain under 4 meV more in the first or 8 meV in the second, and that gain is counted. One that runs out of steps may have up to 50 meV left. The size correction (after Kumagai and Oba) uses a static permittivity of 12.1 to 12.3 by axis.", "At a charge of −2 or above, the vacancy's holes can bond the anions around it in many ways. So further starting structures brought those anions together, or moved one towards the empty site. The most promising new structures, if any, were also relaxed in r²SCAN, and count where it finds them clearly lower. A still lower one isn't ruled out."], "caution": "Some of these results are doubtful; see the notes after them.", "values": {"host_band_gap_eV": 1.3, "stable_charges": [1, 0], "further_charges_may_be_stable": true, "transition_levels": [{"charges": "+1/0", "above_valence_band_eV": 0.05, "below_conduction_band_eV": 1.24}]}, "structure": {"cell": {"a": 5.4, "c": 10.849}, "sites": [["Be", "4a", 0, 0, 0], ["Ge", "4b", 0, 0, 0.5], ["As", "8d", 0.2217, 0.25, 0.125]], "relaxed_in": "r²SCAN", "starting_structure": "a calculated one from the Materials Project"}, "ground_state": {"method": "r²SCAN", "program": "our DFT code", "energy_above_hull_meV_per_atom": 0, "magnetic_order": "none"}, "notes_on_the_results": {"notes": ["VASP then ran HSE06 on seven of the defect's structures and on the perfect cell, with the atoms held. Those are the states that were stable in r²SCAN or might become so, and the hybrid hasn't tested any other charge. The valence-band top is the perfect cell's highest level, moved by HSE06's own step from its k-point to the true top, and the gap of 1.3 eV is HSE06's by our DFT code. The step from the perfect cell's highest filled level to the valence-band top is 0.67 eV, by two HSE06 runs in our DFT code on r²SCAN's structures: the perfect supercell at its one k-point, and the crystal's own cell on a k-mesh. Having only one k-point shifts that level, usually downwards through the exact exchange, and counting the step from it cancels that error.", "As the Fermi level rises through the gap, the defect's charge goes from +1 to 0. (+1/0) lies 0.05 eV above the valence-band top and 1.24 eV below the conduction-band bottom.", "At a charge of 0, one As atom nearby moves 2.2 Å, into the empty site, and then has 3 As at 2.48 Å. At a charge of +1, with one unpaired electron and 47% of the atoms' spin on one Ge, one As atom nearby moves 2.2 Å, into the empty site, and then has 3 As at 2.48 Å.", "At a charge of 0 and +1 it has in effect become As on Ge's site beside a vacancy of As. No barrier to that change was calculated, so a plain vacancy may persist, with other levels. Only the nearest neighbours are listed, so longer bonds may be left out.", "The closed shell at a charge of −4 didn't come out stable, but may be, since in r²SCAN the size correction and the valence-band top's move to HSE06's come to over two thirds of its level's height.", "The study in r²SCAN has these doubts, which the hybrid hasn't tested. With the Fermi level at the conduction-band bottom, Be on Ge's site and a distant vacancy of Be together cost 2.1 eV less, so there this vacancy may turn into such a pair.", "The level (+1/0) lies so near the valence-band top that the charge +1 may not be stable.", "Separate calculations, on this crystal or similar ones, suggest that, at a charge of −3 or −4, the vacancy may have a lower structure than this search found, in which an atom of another element has left its own site for the empty one. So the values that this is estimated to change most aren't given, and others may be off by some tenths of an eV. The other values and notes are for the structures that were found, which may persist behind a barrier that wasn't calculated.", "The remaining notes are on the crystal's structure and ground state.", "At its size, the gap in r²SCAN is typically 20 to 40% too narrow, by our tests, and can be under half the real one."]}, "run_times": {"this_property": ["Our DFT code, r²SCAN single point (8 atoms, 75 k-points): 8 s on 4 vCPUs (AMD EPYC).", "Our DFT code, HSE06 single point with band energies (8 atoms, 5×5×5 k-mesh, bands at 4 k-points): 63 s on 16 vCPUs (AMD EPYC).", "Our DFT code, r²SCAN single point with band energies (8 atoms, 147 k-points, bands at 4 k-points): 8 s on 4 vCPUs (AMD EPYC).", "Our DFT code, r²SCAN DFPT Γ-point phonons, permittivity and Born charges with their ground state (8 atoms, 147 k-points, 8×8×8 k-mesh for the density and further k-points of its own for the field's response): 3.5 min on 4 vCPUs (Intel Xeon 6975P-C).", "pydefect, finite-size charge corrections, 46 runs: 1 to 3 s each on 4 vCPUs, summing to 98 s.", "Our DFT code, HSE06 single point of the perfect supercell for the step to the valence-band top (48 atoms, 1 k-point): 16 s on 16 vCPUs (Intel Xeon).", "Our DFT code, HSE06 single point with band edges for the step to the valence-band top (8 atoms, 125 k-points): 17 s on 16 vCPUs (Intel Xeon).", "Its runs, timed or not, include those on the perfect crystal, and the semilocal search for the defect's structures."]}}